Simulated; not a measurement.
{"formula": "NaEuCoH6", "space_group": "F-43m", "property": "relaxed structure and formation energy", "method": {"name": "r²SCAN", "program": "dft", "known_error": "On compounds other than oxides and halides in our tests, it missed measured formation enthalpies by 0.06 eV per atom and volumes by 1.6% on average. Its competing phases and elements may have used any of our builds. Put on one zero, their energies agreed within 0.13 meV per atom in nine of ten, but about one magnetic run in fifty ended in another state."}, "notes": ["A learned potential took the relaxation's first steps, and DFT finished it. No distortion of lower symmetry was looked for, except any that an order of spins or orbitals brings, so the crystal may be unstable against one.", "The hull is built from a list of measured and predicted phases of these elements, in the same method. Most of those were relaxed by a learned potential and then loosely by DFT, which in a few left the potential's cell as it was.", "In our tests the cohesive energies of 22 transition metals missed by 0.4 eV per atom on average, and a compound carries its elements' errors in proportion.", "The formation energy leaves out zero-point energy, which matters with so much hydrogen.", "Our list of phases has no other structure of this formula, so none was compared.", "r²SCAN can make the volume of a compound of divalent Eu 5% too small.", "r²SCAN can choose the wrong magnetic order in a metal."], "caution": "Some of these results are doubtful; see the notes after them.", "structure": {"cell": {"a": 7.095}, "sites": [["Na", "4a", 0, 0, 0], ["Eu", "4b", 0.5, 0.5, 0.5], ["Co", "4c", 0.25, 0.25, 0.25], ["H", "24g", 0.032, 0.25, 0.25]], "relaxed_in": "r²SCAN", "before_relaxation": {"source": "a calculated one, made by putting other elements into a structure from the Materials Project or the Crystallography Open Database and relaxing it with the learned potential PET-OMat", "space_group": "F-43m", "cell": {"a": 7.114}, "sites": [["Na", "4a", 0, 0, 0], ["Eu", "4b", 0.5, 0.5, 0.5], ["Co", "4c", 0.25, 0.25, 0.25], ["H", "24g", 0.0307, 0.25, 0.25]]}}, "values": {"formation_energy_eV_per_atom": -0.484, "energy_above_hull_meV_per_atom": 0, "cohesive_energy_eV_per_atom": 2.93, "band_gap_eV": 0.0, "states_at_fermi_level_per_eV_per_atom": 0.17, "unenhanced_sommerfeld_coefficient_mJ_per_K2_per_mol_of_atoms": 0.4, "density_g_per_cm3": 4.46, "volume_Å3_per_atom": 9.92, "magnetic_order": "ferromagnetic", "kind_of_order_is_decided_in_this_method": true, "net_moment_μB_per_formula_unit": 7.0, "dimensions_of_bonding": 3, "is_polar": false, "nearest_neighbours_Å": {"Co–H": 1.55, "Eu–H": 2.52, "Na–H": 2.52}, "neighbours": {"Na": "12 H at 2.52 Å [NaH₁₂ cuboctahedron]", "Eu": "12 H at 2.52 Å and 4 Co at 3.07 Å [EuH₁₂ cuboctahedron]", "Co": "6 H at 1.55 Å, 4 Na at 3.07 Å and 4 Eu at 3.07 Å [CoH₆ octahedron]", "H": "1 Co at 1.55 Å, 2 Na at 2.52 Å and 2 Eu at 2.52 Å"}, "shortest_distances_of_other_pairs_Å": {"Na–Eu": 3.55}, "lowest_mixture_of_other_formulas": [{"formula": "Eu3Co2H12", "space_group": "P-3m1", "share_of_atoms": 0.63, "formation_energy_eV_per_atom": -0.508, "structure_is_by_analogy": true}, {"formula": "Na3CoH6", "space_group": "Pnma", "share_of_atoms": 0.37, "formation_energy_eV_per_atom": -0.31, "structure_is_from": "OQMD"}], "energy_above_that_mixture_meV_per_atom": -50}, "notes_on_the_results": {"notes": ["The states at the Fermi level are averaged over about 0.1 eV. Its bands overlap so little that this average may be what gives it most of them, so they and the Sommerfeld coefficient are only rough.", "Through its 12 H, Na shares faces with 6 Eu and 4 Co, and corners with 12 Na. Through its 12 H, Eu shares faces with 6 Na and 4 Co, and corners with 12 Eu. Through its 6 H, Co shares faces with 4 Na and 4 Eu.", "The formation energy is relative to bcc Na, distorted bcc Eu (antiferromagnetic in r²SCAN), ferromagnetic fcc Co (lower in r²SCAN than its usual form) and H₂ molecules.", "The relaxed crystal is itself among the listed phases, one built by analogy with a form of NaCaIrH₆.", "Any gap is under 0.05 eV, as the valence and conduction bands touch or nearly do. r²SCAN puts europium's filled 4f states too high, which often closes a gap, and then makes its magnetic order unreliable. In that functional the crystal's electrons nearly fill whole bands, so the real one may well be a semiconductor."]}, "run_times": {"relaxation_and_ground_state": ["r²SCAN single point, 3 runs (9 atoms, spin-polarised): from 9 s (5×5×5 k-mesh) to 12 s (1,024 k-points) on 4 vCPUs (AMD EPYC), summing to 30 s.", "r²SCAN single point, 5 runs (spin-polarised): from 6 s (18 atoms, 256 k-points, light settings) to 20 s (36 atoms, 128 k-points, light settings) on 16 vCPUs (AMD EPYC), summing to 65 s.", "r²SCAN relaxation (9 atoms, 432 k-points, spin-polarised, 5 steps): 15 s on 4 vCPUs (AMD EPYC).", "r²SCAN single point with band energies, 2 runs (9 atoms, 1,024 k-points, spin-polarised): 8 s (bands at 96 k-points) and 16 s (bands at 256 k-points) on 16 vCPUs (AMD EPYC).", "r²SCAN single point with band energies, 2 runs (9 atoms, 1,024 k-points, spin-polarised): 11 s (bands at 5 k-points) and 19 s (bands at 9 k-points) on 4 vCPUs (AMD EPYC).", "Together these used 29 vCPU-minutes."]}}